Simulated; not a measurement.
{"formula": "CrTeS4", "space_group": "P2/m", "property": "one free layer's structure and bands, and the energy to peel it off the crystal", "method": {"name": "r²SCAN+rVV10", "program": "dft", "known_error": "Layers with moments or a Hubbard U are all but untested against measurement, and in our tests of r²SCAN+rVV10 on others its exfoliation energies lay within the wide scatter of measurements for three crystals and 35% under the one measurement for a fourth, and of gapless layers only graphene has been compared, whose work function it put 0.3 eV too low."}, "notes": ["The layer's values leave out spin–orbit coupling.", "The free layer keeps the order of spins that it has within the crystal, though the crystal as a whole is antiferromagnetic, and no other was tried.", "r²SCAN can give a metal moments that the real one lacks, so the layer's may be false, and so may the bands that it has with them.", "The shortest contact between the crystal's layers is S–S.", "The layer was relaxed with about 14 Å of vacuum between its images, keeping its symmetry, and wasn't tested for distortions or unstable vibrations. Its cell is converged to about 0.3% by its stress, with any steps made between relaxations in fixed cells.", "The space group and the ground state are the bulk crystal's, as are the sizes of the errors in the later notes, though their warnings about the method hold for the layer too.", "The remaining notes are on the crystal's structure and ground state.", "r²SCAN+rVV10 can give a metal moments that are too large, or that the real one lacks, and can choose the wrong order."], "caution": "Some of these results are doubtful; see the notes after them.", "structure": {"free_layer": {"layer_group_in_its_standard_setting": "p2/m11", "cell": {"a": 3.561, "b": 6.212, "gamma": 90.0}, "columns": ["element", "x", "y", "height_Å", "moment_within_its_sphere_μB"], "atoms": [["Cr", 0.0, 0.0, 0.0, 2.54], ["Te", 0.5, 0.5, 0.0, -0.04], ["S", 0.0, 0.6932, -1.444, -0.13], ["S", 0.5, 0.151, -1.329, -0.17], ["S", 0.5, 0.849, 1.329, -0.17], ["S", 0.0, 0.3068, 1.444, -0.13]], "relaxed_in": "r²SCAN+rVV10"}, "bulk_crystal": {"cell": {"a": 6.225, "b": 3.571, "c": 5.688, "beta": 91.7}, "sites": [["Cr", "1a", 0, 0, 0], ["Te", "1e", 0.5, 0.5, 0], ["S", "2m", 0.3134, 0, 0.2528], ["S", "2n", 0.1441, 0.5, 0.7661]], "relaxed_in": "r²SCAN+rVV10", "starting_structure": "a calculated one from the Alexandria database"}}, "values": {"exfoliation_energy_meV_per_Å2": 18.8, "exfoliation_energy_meV_per_atom": 70, "layer_band_gap_eV": 0.0, "layer_band_overlap_eV": 0.05, "layer_gap_of_one_spin_eV": 0.86, "layer_work_function_eV": 5.79, "layer_magnetic_order": "ferromagnetic", "layer_net_moment_μB_per_formula_unit": 2.03, "layer_thickness_between_outermost_nuclei_Å": 2.89, "layer_strain_when_freed_percent": {"least": -0.3, "greatest": -0.2}, "layer_spacing_in_the_crystal_Å": 5.69, "shortest_contact_between_layers_Å": 3.47}, "ground_state": {"method": "r²SCAN+rVV10", "program": "dft", "energy_above_hull_meV_per_atom": 48, "magnetic_order": "antiferromagnetic", "kind_of_order_is_decided_in_this_method": false}, "notes_on_the_results": {"notes": ["The layer's bands overlap only slightly, and the method makes gaps too narrow, so the real layer may have one.", "The layer is a half-metal, whose Fermi level lies in the gap of one spin.", "The remaining notes are on the crystal's structure and ground state.", "The magnetic order is undecided, since the lowest states are too close to rank with confidence.", "The ground state's bands, in r²SCAN+rVV10, touch or overlap only slightly, and that functional can close a real gap."]}, "run_times": {"this_property": ["r²SCAN+rVV10 single point, 12 runs (spin-polarised): from 9 s (6 atoms, 144 k-points, cell with vacuum) to 1.8 min (12 atoms, 864 k-points) on 16 vCPUs (AMD EPYC), summing to 13 min.", "r²SCAN+rVV10 relaxation in a fixed cell, 4 runs (6 atoms, 144 k-points, spin-polarised, cell with vacuum, 4 steps): 14 to 19 s each on 16 vCPUs (AMD EPYC), summing to 66 s.", "r²SCAN+rVV10 single point with band energies, 3 runs (6 atoms, 144 k-points, spin-polarised, cell with vacuum): from 14 s (bands at 10 k-points) to 24 s (bands at 189 k-points) on 16 vCPUs (AMD EPYC), summing to 55 s.", "Together these used 4.0 vCPU-hours."]}}